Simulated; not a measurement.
{"series": "on amorphous SiO₂ with 4.1 OH per nm²: a precursor of Si binds at O–H and loses Cl as HCl", "what_changes": "the rest of the precursor", "about": "These values are gathered from the members' own records, and the series may have further members that aren't given here. A pair of members is compared in the methods that have both. The methods disagree on it if two put it in opposite orders, each by more than any stated margin, and it's otherwise too close to tell if one is within that margin. Signs are counted likewise. A percentage is null where the mean size is within the margin. Agreement between methods doesn't show that they're right.", "quantities": [{"quantity": "the barrier from the lowest earlier minimum on the surface to the saddle, in eV"}, {"quantity": "the largest rise on the whole way from the reactants to the products, any desorption included, in eV"}, {"quantity": "the saddle's energy from the gas, in eV"}, {"quantity": "the adsorption energy, in eV", "methods_and_checks": ["Plane-wave PAW DFT on slabs in VASP 6.6.1, with no zero-point terms. A learned potential proposed the structures, r²SCAN+rVV10 converged them, and any other method is a single point on those. This sort of step missed our check against measurements. Against 4 measured apparent activation energies, of silanes with silica's OH and of water with Al–CH₃, with zero-point terms added, r²SCAN+rVV10 was off by 0.27 eV on average (31% of their mean size), and too low in 2. On the same structures the error was 0.26 eV (30%) in HSE06-D3(BJ), 0.28 eV (33%) in rev-vdW-DF2, 0.48 eV (56%) in RPBE. Of 5 differences over 0.3 eV between those cases, r²SCAN+rVV10 had the right sign in 3, and was off by 0.45 eV (55%) on average. One reference was measured in supercritical CO₂, and one is our slope through two measured rates. No barrier of a metal precursor, or on a nitride, was checked. As a rough test of energies, one molecule's ligand exchanges in r²SCAN+rVV10 released this share of a whole cycle's measured heat, which includes the film's condensation: 72% for Al₂O₃. These checks, and any counts of repeated searches, are from calculations in our DFT code, another code. On our DFT code's structures for 81 cases, VASP's barriers and energies differed from that code's by a mean 0.016 eV in r²SCAN+rVV10 (1.4% of their mean size), by 0.009 eV or less in HSE06-D3(BJ) and RPBE (under 1%), and by 0.031 eV in rev-vdW-DF2 (3%). In the 38 quickest of 64 cases that were repeated whole, r²SCAN+rVV10's values differed by a median 0.013 eV (1%). But three of those searches ended with another path or site, and had values up to fourfold, or 1.5 eV, apart. RPBE has no dispersion term, so can put a state that dispersion binds, as it does a large adsorbed molecule, far too high. The methods' agreement is therefore also counted without it. A value “on a cluster” is a hybrid's on the slab, corrected to the named method on a cluster that is cut from it, and so isn't independent of that hybrid's."], "members": [{"member": "SiH₃Cl", "note": "It lies at whichever site of one amorphous patch its own search chose, so a difference from another member can be that of their sites.", "r²SCAN+rVV10": -0.56, "CCSD(T) on a cluster": -0.63, "HSE06-D3(BJ)": -0.64, "rev-vdW-DF2": -0.55, "RPBE": 0.07, "ωB97M-V on a cluster": -0.63}, {"member": "SiMeCl₃", "note": "It lies at whichever site of one amorphous patch its own search chose, so a difference from another member can be that of their sites.", "r²SCAN+rVV10": -0.71, "CCSD(T) on a cluster": -0.82, "HSE06-D3(BJ)": -0.87, "rev-vdW-DF2": -0.7, "RPBE": 0.21, "ωB97M-V on a cluster": -0.84}, {"member": "SiMe₂Cl₂", "note": "It lies at whichever site of one amorphous patch its own search chose, so a difference from another member can be that of their sites.", "r²SCAN+rVV10": -0.79, "CCSD(T) on a cluster": -0.89, "HSE06-D3(BJ)": -0.94, "rev-vdW-DF2": -0.79, "RPBE": 0.11, "ωB97M-V on a cluster": -0.91}], "agreement": {"margin": 0.03, "all methods but CCSD(T) on a cluster and RPBE and ωB97M-V on a cluster": {"on_each_member's_sign": {"agree": 3, "disagree": 0}, "on_each_pair's_order": {"agree": 3, "disagree": 0}}, "all methods": {"on_each_member's_sign": {"agree": 0, "disagree": 3}, "on_each_pair's_order": {"agree": 1, "disagree": 2}}, "HSE06-D3(BJ) against r²SCAN+rVV10": {"on_each_member's_sign": {"agree": 3, "disagree": 0}, "on_each_pair's_order": {"agree": 3, "disagree": 0}, "mean_difference": -0.13, "mean_absolute_difference_as_percent_of_the_mean_size": 18.9, "mean_absolute_difference_in_changes_between_members_as_percent_of_their_mean_size": 34.8}, "rev-vdW-DF2 against r²SCAN+rVV10": {"on_each_member's_sign": {"agree": 3, "disagree": 0}, "on_each_pair's_order": {"agree": 3, "disagree": 0}, "mean_difference": 0.00667, "mean_absolute_difference_as_percent_of_the_mean_size": 1.0, "mean_absolute_difference_in_changes_between_members_as_percent_of_their_mean_size": 4.3}, "CCSD(T) on a cluster against r²SCAN+rVV10": {"on_each_member's_sign": {"agree": 3, "disagree": 0}, "on_each_pair's_order": {"agree": 3, "disagree": 0}, "mean_difference": -0.0933, "mean_absolute_difference_as_percent_of_the_mean_size": 13.6, "mean_absolute_difference_in_changes_between_members_as_percent_of_their_mean_size": 17.4}, "RPBE against r²SCAN+rVV10": {"on_each_member's_sign": {"agree": 0, "disagree": 3}, "on_each_pair's_order": {"agree": 1, "disagree": 2}, "mean_difference": 0.817, "mean_absolute_difference_as_percent_of_the_mean_size": 118.9, "mean_absolute_difference_in_changes_between_members_as_percent_of_their_mean_size": 126.1}, "ωB97M-V on a cluster against r²SCAN+rVV10": {"on_each_member's_sign": {"agree": 3, "disagree": 0}, "on_each_pair's_order": {"agree": 3, "disagree": 0}, "mean_difference": -0.107, "mean_absolute_difference_as_percent_of_the_mean_size": 15.5, "mean_absolute_difference_in_changes_between_members_as_percent_of_their_mean_size": 26.1}}}, {"quantity": "the reaction energy, in eV", "methods_and_checks": ["Plane-wave PAW DFT on slabs in VASP 6.6.1, with no zero-point terms. A learned potential proposed the structures, r²SCAN+rVV10 converged them, and any other method is a single point on those. This sort of step missed our check against measurements. Against 4 measured apparent activation energies, of silanes with silica's OH and of water with Al–CH₃, with zero-point terms added, r²SCAN+rVV10 was off by 0.27 eV on average (31% of their mean size), and too low in 2. On the same structures the error was 0.26 eV (30%) in HSE06-D3(BJ), 0.28 eV (33%) in rev-vdW-DF2, 0.48 eV (56%) in RPBE. Of 5 differences over 0.3 eV between those cases, r²SCAN+rVV10 had the right sign in 3, and was off by 0.45 eV (55%) on average. One reference was measured in supercritical CO₂, and one is our slope through two measured rates. No barrier of a metal precursor, or on a nitride, was checked. As a rough test of energies, one molecule's ligand exchanges in r²SCAN+rVV10 released this share of a whole cycle's measured heat, which includes the film's condensation: 72% for Al₂O₃. These checks, and any counts of repeated searches, are from calculations in our DFT code, another code. On our DFT code's structures for 81 cases, VASP's barriers and energies differed from that code's by a mean 0.016 eV in r²SCAN+rVV10 (1.4% of their mean size), by 0.009 eV or less in HSE06-D3(BJ) and RPBE (under 1%), and by 0.031 eV in rev-vdW-DF2 (3%). In the 38 quickest of 64 cases that were repeated whole, r²SCAN+rVV10's values differed by a median 0.013 eV (1%). But three of those searches ended with another path or site, and had values up to fourfold, or 1.5 eV, apart. RPBE has no dispersion term, so can put a state that dispersion binds, as it does a large adsorbed molecule, far too high. The methods' agreement is therefore also counted without it. A value “on a cluster” is a hybrid's on the slab, corrected to the named method on a cluster that is cut from it, and so isn't independent of that hybrid's."], "members": [{"member": "SiH₃Cl", "note": "It lies at whichever site of one amorphous patch its own search chose, so a difference from another member can be that of their sites.", "r²SCAN+rVV10": -0.2, "HSE06-D3(BJ)": -0.25, "rev-vdW-DF2": -0.21, "RPBE": 0.08}, {"member": "SiMeCl₃", "note": "It lies at whichever site of one amorphous patch its own search chose, so a difference from another member can be that of their sites.", "r²SCAN+rVV10": -0.64, "HSE06-D3(BJ)": -0.71, "rev-vdW-DF2": -0.59, "RPBE": -0.08}, {"member": "SiMe₂Cl₂", "note": "It lies at whichever site of one amorphous patch its own search chose, so a difference from another member can be that of their sites.", "r²SCAN+rVV10": -0.6, "HSE06-D3(BJ)": -0.67, "rev-vdW-DF2": -0.57, "RPBE": -0.03}], "agreement": {"margin": 0.03, "all methods but RPBE": {"on_each_member's_sign": {"agree": 3, "disagree": 0}, "on_each_pair's_order": {"agree": 2, "disagree": 0, "too_close_to_tell": 1}}, "all methods": {"on_each_member's_sign": {"agree": 1, "disagree": 1, "too_close_to_tell": 1}, "on_each_pair's_order": {"agree": 2, "disagree": 0, "too_close_to_tell": 1}}, "HSE06-D3(BJ) against r²SCAN+rVV10": {"on_each_member's_sign": {"agree": 3, "disagree": 0}, "on_each_pair's_order": {"agree": 3, "disagree": 0}, "mean_difference": -0.0633, "mean_absolute_difference_as_percent_of_the_mean_size": 13.2, "mean_absolute_difference_in_changes_between_members_as_percent_of_their_mean_size": 4.5}, "rev-vdW-DF2 against r²SCAN+rVV10": {"on_each_member's_sign": {"agree": 3, "disagree": 0}, "on_each_pair's_order": {"agree": 2, "disagree": 0, "too_close_to_tell": 1}, "mean_difference": 0.0233, "mean_absolute_difference_as_percent_of_the_mean_size": 6.3, "mean_absolute_difference_in_changes_between_members_as_percent_of_their_mean_size": 13.6}, "RPBE against r²SCAN+rVV10": {"on_each_member's_sign": {"agree": 1, "disagree": 1, "too_close_to_tell": 1}, "on_each_pair's_order": {"agree": 3, "disagree": 0}, "mean_difference": 0.47, "mean_absolute_difference_as_percent_of_the_mean_size": 97.9, "mean_absolute_difference_in_changes_between_members_as_percent_of_their_mean_size": 65.9}}}]}